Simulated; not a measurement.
{"material": "amorphous SiO₂/largely crystalline HfO₂ with an oxide layer of 75% Zr and 25% Pb", "family": "dipole layers between amorphous silica and largely crystalline hafnia", "design": {"dopant": "Zr", "codopant": "Pb", "share": 25}, "added_cations_1e14_per_cm2": {"Pb": 1.81, "Zr": 5.44}, "method": "Learned potentials made this structure. NEP89 quenched the two films, and PET-MAD relaxed them, and then, with every mass set to 25 u, melted the middle of the stack at 5000 K, held it at 3200 K for 4.5 ps, cooled it to 1400 K in 9 ps and then to 100 K, and relaxed it. r²SCAN at 500 eV (PAW, Γ point, dipole correction) then relaxed it for up to 12 steps, towards 0.12 eV/Å. Atoms tagged 0 stayed where the potentials put them, and those tagged 2 moved as one body. The undoped stacks' and crystalline oxides' values were calculated beforehand in the DFT code, with the same PAW files. A threshold shift is the vacuum step of a blank, which is the same stack with a layer of HfO₂, less this stack's.", "check_against_measurements": "This method missed its check: for six elements, differences between mean shifts were 0.32 V off, where 0.25 was allowed and predicting no change gives 0.44. That supports a large change's direction, and not its size. The other quantities are unchecked. No measured shift was compared for Pb. No measured shift was compared for Zr.", "limits": "There is no silicon channel, gate metal or fixed charge, and the layer was put at the interface by hand. The potentials have no explicit long-range electrostatics. PET-MAD's energies favour large dipoles more than r²SCAN's do, so it probably exaggerates differences between layers. The slab's free faces can set its gap. The melt's height is fixed by an assumed volume for each oxide, which the added thickness mostly repeats.", "note": "This is one small glass. Its step scatters from glass to glass by 0.6 to 1.2 V, depending on the layer, so only the mean of many is a prediction. A state's shares are as the DFT code divides it among the atoms, and another division would give other shares.", "zero_of_the_shifts": "The blank only adds HfO₂ to HfO₂, which should shift nothing, yet its vacuum step lies 0.26 ± 0.05 V from that of the stack with no layer, for an unknown cause. So the zero of these shifts is unsure by about that much, and those from the blank were mostly more negative than the measured ones. This layer's mean shift is negative from the blank and positive from the stack with no layer, so the calculation doesn't show which way it moves a threshold.", "threshold_shift_of_all_cells_V": {"mean": -0.246, "standard_error": 0.059, "cells": 128, "mean_from_the_stack_with_no_layer": 0.019}, "r2SCAN": {"vacuum_step_hafnia_less_silica_eV": -1.498, "slab_gap_eV": 3.771, "highest_filled_state_shares": {"Si": 0.01, "O": 0.95, "Hf": 0.02, "Zr": 0.02, "Pb": 0.01}, "lowest_empty_state_shares": {"Si": 0.0, "O": 0.32, "Hf": 0.04, "Zr": 0.62, "Pb": 0.01}, "threshold_shift_V": -0.594, "largest_force_left_eV_per_angstrom": 0.209, "dopants": {"Pb": {"effective_coordination_number": 4.6, "oxygen_bond_angstrom": 2.434, "share_of_its_oxygens_on_Si": 0.0, "share_of_its_oxygens_on_Hf": 1.0}, "Zr": {"effective_coordination_number": 4.88, "oxygen_bond_angstrom": 2.068, "share_of_its_oxygens_on_Si": 0.44, "share_of_its_oxygens_on_Hf": 0.6}}, "Si_O_Si_bridges": 41, "oxygens_on_one_Si": 14, "O_O_bonds": 0}, "structure_from_the_learned_potentials": {"cell_angstrom": [10.5, 10.5, 29.0], "elements": "Si O Si Si Si O O O O Si O O Si O O O O O Si O O Si O O Si Si O Si O Si O O O O Si O O Si O Si O O O Si Si O Si Si Si O Si O O O Si O O O O O O O O Si O O O O O Si O O O Hf Hf Hf Hf Hf Hf O Hf O Hf O O O O O Hf Hf O O O O Hf O O O Hf O O O O O Hf O O O O Hf Hf Hf Hf O O O O O O O O Hf O Hf O O O Hf O O O O Hf O O O O Hf O Hf O O Hf O O Zr O Pb Zr Zr O O Zr Zr O O O O Zr O O O Pb O O O", "tags": "1111011000111011111000110010011000100100011110010011110001100100001101111212212111112121222112222111121212112122121122111121122111221122222212221111111111111111111111", "positions_angstrom": [[9.177, 8.577, 11.76], [8.961, 10.169, 11.758], [5.465, 9.341, 10.656], [2.153, 7.074, 9.315], [8.864, 7.868, 6.216], [0.782, 1.088, 11.426], [1.258, 5.758, 9.762], [5.533, 2.681, 6.553], [7.373, 4.471, 5.913], [2.384, 2.802, 8.769], [2.627, 9.126, 12.935], [9.421, 4.374, 10.128], [5.15, 4.259, 11.423], [10.433, 10.126, 8.444], [4.041, 9.517, 9.812], [9.066, 1.286, 9.737], [9.054, 8.011, 10.225], [3.335, 1.728, 9.646], [7.815, 7.572, 9.28], [9.747, 3.645, 5.264], [7.304, 3.575, 8.357], [9.928, 2.061, 5.644], [5.531, 5.546, 12.32], [0.155, 8.298, 12.334], [4.35, 5.27, 8.673], [6.373, 3.944, 7.064], [2.145, 8.013, 10.608], [0.784, 9.171, 7.432], [3.167, 4.187, 8.554], [6.234, 4.078, 15.681], [0.734, 4.124, 11.984], [6.188, 0.344, 5.534], [8.029, 0.079, 7.38], [1.421, 7.861, 8.117], [0.517, 4.462, 10.412], [2.064, 2.247, 7.305], [4.922, 0.519, 7.887], [5.586, 2.05, 13.191], [10.311, 8.581, 6.295], [8.949, 4.845, 6.046], [3.718, 6.763, 8.752], [2.061, 6.552, 12.744], [4.371, 7.434, 14.097], [8.435, 4.656, 8.885], [4.459, 0.55, 9.411], [1.906, 10.106, 6.749], [2.13, 1.106, 6.172], [9.652, 1.075, 11.293], [5.07, 1.144, 6.387], [5.334, 5.141, 7.404], [4.148, 8.888, 13.467], [4.018, 1.638, 12.986], [5.783, 0.466, 10.403], [7.605, 5.972, 9.331], [7.746, 10.481, 5.774], [3.649, 1.097, 5.588], [9.071, 6.394, 5.541], [5.25, 4.702, 9.888], [5.983, 2.941, 11.863], [9.815, 1.931, 7.273], [0.899, 1.515, 5.173], [5.199, 9.006, 12.211], [9.45, 4.824, 7.603], [9.256, 0.728, 8.212], [8.181, 7.773, 7.701], [7.981, 8.925, 5.334], [3.539, 4.066, 11.8], [6.489, 0.742, 13.536], [8.751, 1.072, 5.057], [1.713, 8.001, 12.162], [6.5, 8.35, 9.883], [1.146, 3.122, 9.706], [1.677, 6.5, 20.235], [6.968, 9.138, 23.514], [3.769, 5.744, 13.27], [8.718, 6.554, 22.415], [5.215, 1.303, 22.412], [3.29, 5.234, 19.815], [5.216, 6.552, 22.416], [8.758, 0.67, 20.311], [8.862, 2.244, 17.235], [2.242, 2.782, 16.843], [1.808, 2.395, 18.722], [1.075, 5.216, 15.855], [1.714, 10.433, 23.884], [7.084, 1.79, 18.521], [10.471, 5.146, 21.936], [1.809, 9.121, 19.748], [10.467, 9.141, 23.515], [1.716, 6.553, 22.42], [10.463, 10.395, 21.931], [1.764, 1.078, 20.318], [2.963, 6.109, 17.94], [3.464, 10.39, 21.929], [10.467, 3.889, 23.517], [6.968, 2.416, 22.125], [1.714, 2.739, 23.94], [5.066, 6.156, 20.159], [2.821, 4.593, 16.445], [7.365, 9.302, 18.304], [8.753, 6.208, 20.339], [8.718, 7.99, 23.942], [7.863, 6.434, 17.783], [5.216, 10.431, 23.885], [6.898, 0.049, 19.767], [10.468, 7.671, 22.125], [9.006, 5.061, 14.293], [1.635, 9.126, 16.508], [8.714, 10.432, 23.889], [1.614, 7.913, 18.128], [8.718, 1.303, 22.414], [3.467, 9.139, 23.513], [0.068, 10.416, 19.772], [1.716, 7.993, 23.943], [7.582, 3.739, 16.546], [5.327, 9.128, 19.968], [6.968, 10.389, 21.929], [3.466, 7.665, 22.127], [10.162, 8.963, 18.457], [9.594, 4.092, 18.314], [3.602, 4.521, 14.713], [3.607, 10.099, 19.847], [10.466, 2.423, 22.122], [8.676, 8.107, 17.301], [9.356, 7.108, 15.659], [6.967, 7.666, 22.126], [8.713, 5.181, 23.886], [9.703, 5.152, 16.394], [0.103, 6.511, 17.968], [6.35, 5.591, 15.139], [5.216, 2.739, 23.939], [3.463, 5.138, 21.933], [10.447, 5.394, 19.681], [5.143, 1.173, 20.148], [6.964, 5.14, 21.931], [3.466, 2.416, 22.125], [5.214, 5.18, 23.889], [3.465, 3.888, 23.516], [8.718, 2.74, 23.942], [1.714, 1.305, 22.411], [0.043, 1.388, 18.326], [5.217, 7.99, 23.94], [6.967, 3.887, 23.514], [1.716, 5.182, 23.896], [1.343, 2.471, 13.875], [2.249, 2.322, 12.208], [1.455, 4.001, 19.802], [7.145, 4.882, 19.519], [5.139, 2.196, 18.105], [10.07, 3.381, 13.651], [5.059, 3.87, 16.851], [4.399, 9.836, 14.788], [7.807, 6.786, 14.374], [3.272, 10.203, 16.479], [3.307, 0.917, 18.25], [3.642, 8.904, 17.952], [3.789, 3.435, 19.087], [9.911, 3.088, 15.757], [6.646, 10.449, 15.336], [7.26, 8.523, 15.592], [5.942, 2.99, 14.511], [8.252, 0.733, 16.134], [5.542, 7.551, 18.232], [9.134, 2.199, 12.383], [8.114, 7.808, 12.71], [5.271, 0.724, 16.689]]}, "structure_after_r2SCAN": {"cell_angstrom": [10.5, 10.5, 29.0], "elements": "Si O Si Si Si O O O O Si O O Si O O O O O Si O O Si O O Si Si O Si O Si O O O O Si O O Si O Si O O O Si Si O Si Si Si O Si O O O Si O O O O O O O O Si O O O O O Si O O O Hf Hf Hf Hf Hf Hf O Hf O Hf O O O O O Hf Hf O O O O Hf O O O Hf O O O O O Hf O O O O Hf Hf Hf Hf O O O O O O O O Hf O Hf O O O Hf O O O O Hf O O O O Hf O Hf O O Hf O O Zr O Pb Zr Zr O O Zr Zr O O O O Zr O O O Pb O O O", "tags": "1111011000111011111000110010011000100100011110010011110001100100001101111212212111112121222112222111121212112122121122111121122111221122222212221111111111111111111111", "positions_angstrom": [[9.098, 8.466, 11.751], [9.005, 10.07, 11.811], [5.363, 9.287, 10.553], [2.142, 7.043, 9.294], [8.864, 7.868, 6.216], [0.705, 1.052, 11.361], [1.222, 5.728, 9.703], [5.533, 2.681, 6.553], [7.373, 4.471, 5.913], [2.384, 2.802, 8.769], [2.41, 8.992, 12.912], [9.396, 4.342, 10.11], [5.188, 4.265, 11.444], [10.433, 10.126, 8.444], [3.95, 9.501, 9.707], [8.989, 1.226, 9.737], [8.995, 8.018, 10.184], [3.318, 1.731, 9.625], [7.767, 7.559, 9.25], [9.747, 3.645, 5.264], [7.304, 3.575, 8.357], [9.928, 2.061, 5.644], [5.702, 5.482, 12.411], [0.024, 7.959, 12.312], [4.35, 5.27, 8.673], [6.373, 3.944, 7.064], [2.115, 7.898, 10.639], [0.784, 9.171, 7.432], [3.167, 4.187, 8.554], [5.617, 3.87, 15.604], [0.647, 4.158, 11.98], [6.188, 0.344, 5.534], [8.029, 0.079, 7.38], [1.421, 7.861, 8.117], [0.48, 4.463, 10.404], [2.064, 2.247, 7.305], [4.922, 0.519, 7.887], [5.325, 1.913, 13.025], [10.311, 8.581, 6.295], [8.949, 4.845, 6.046], [3.718, 6.763, 8.752], [2.14, 6.426, 12.811], [4.425, 7.41, 13.95], [8.427, 4.654, 8.872], [4.408, 0.541, 9.387], [1.906, 10.106, 6.749], [2.13, 1.106, 6.172], [9.573, 1.009, 11.285], [5.07, 1.144, 6.387], [5.334, 5.141, 7.404], [3.963, 8.807, 13.312], [3.79, 1.498, 12.685], [5.718, 0.404, 10.383], [7.585, 5.959, 9.319], [7.746, 10.481, 5.774], [3.649, 1.097, 5.588], [9.071, 6.394, 5.541], [5.238, 4.776, 9.93], [5.905, 2.862, 11.81], [9.815, 1.931, 7.273], [0.899, 1.515, 5.173], [5.018, 8.946, 12.083], [9.45, 4.824, 7.603], [9.256, 0.728, 8.212], [8.181, 7.773, 7.701], [7.981, 8.925, 5.334], [3.602, 4.136, 11.885], [6.242, 0.644, 13.439], [8.751, 1.072, 5.057], [1.605, 7.786, 12.166], [6.413, 8.299, 9.808], [1.174, 3.116, 9.756], [1.064, 6.213, 20.0], [6.324, 8.797, 23.262], [3.816, 5.584, 13.422], [8.074, 6.213, 22.164], [4.572, 0.961, 22.161], [2.658, 4.947, 19.558], [4.572, 6.211, 22.165], [8.129, 0.302, 20.054], [8.294, 1.992, 17.111], [1.53, 2.636, 16.701], [1.21, 2.128, 18.551], [0.168, 4.866, 15.255], [1.071, 10.092, 23.632], [6.491, 1.588, 18.371], [9.827, 4.804, 21.684], [1.178, 8.814, 19.449], [9.824, 8.8, 23.263], [1.072, 6.211, 22.168], [9.82, 10.054, 21.679], [1.132, 0.734, 20.079], [2.32, 5.822, 17.642], [2.821, 10.049, 21.677], [9.824, 3.548, 23.265], [6.324, 2.074, 21.873], [1.071, 2.398, 23.689], [4.423, 5.864, 19.919], [1.837, 4.447, 16.132], [6.718, 8.947, 18.103], [8.132, 5.964, 20.083], [8.074, 7.649, 23.69], [7.402, 6.196, 17.45], [4.572, 10.09, 23.634], [6.264, -0.26, 19.517], [9.824, 7.33, 21.873], [8.2, 4.818, 14.07], [1.14, 8.843, 16.175], [8.071, 10.09, 23.638], [1.015, 7.659, 17.798], [8.074, 0.962, 22.163], [2.824, 8.798, 23.262], [-0.555, 10.094, 19.498], [1.073, 7.651, 23.692], [7.03, 3.614, 16.384], [4.685, 8.816, 19.74], [6.325, 10.048, 21.678], [2.822, 7.324, 21.876], [9.592, 8.696, 18.076], [8.927, 3.826, 18.147], [3.034, 4.376, 14.678], [2.974, 9.788, 19.597], [9.823, 2.082, 21.87], [8.05, 7.966, 16.907], [8.675, 6.869, 15.332], [6.324, 7.324, 21.874], [8.07, 4.84, 23.635], [8.798, 4.971, 16.192], [-0.384, 6.141, 17.636], [5.559, 5.384, 15.039], [4.573, 2.398, 23.687], [2.819, 4.797, 21.682], [9.832, 5.15, 19.418], [4.5, 0.841, 19.923], [6.321, 4.798, 21.679], [2.822, 2.075, 21.874], [4.571, 4.839, 23.637], [2.822, 3.546, 23.265], [8.075, 2.399, 23.691], [1.07, 0.963, 22.16], [-0.574, 1.134, 18.148], [4.573, 7.649, 23.688], [6.323, 3.546, 23.263], [1.073, 4.841, 23.644], [1.061, 2.383, 13.823], [2.015, 2.35, 12.17], [0.812, 3.745, 19.567], [6.543, 4.616, 19.261], [4.523, 1.934, 17.974], [9.804, 3.392, 13.658], [4.524, 3.565, 16.789], [4.06, 9.791, 14.614], [7.096, 6.552, 13.949], [2.768, 9.938, 16.241], [2.653, 0.631, 17.979], [3.072, 8.601, 17.699], [3.152, 3.09, 19.014], [9.218, 2.795, 15.555], [6.169, 10.278, 15.22], [6.666, 8.348, 15.317], [5.377, 2.806, 14.41], [7.799, 0.325, 16.181], [4.948, 7.25, 17.997], [9.035, 2.154, 12.316], [7.918, 7.734, 12.58], [4.771, 0.399, 16.658]]}, "run_times": ["melt and quench of 2 cells with the learned potential PET-MAD, 64 runs (166 atoms): 2,293 to 5,320 s each on 4 vCPUs (AMD EPYC, Intel Xeon).", "r²SCAN relaxation, 128 runs (166 atoms): 128 to 1,080 s each on 16 vCPUs (AMD EPYC, Intel Xeon).", "HSE06 single point, 4 runs (166 atoms): 468 to 737 s each on 16 vCPUs (AMD EPYC, Intel Xeon)."]}